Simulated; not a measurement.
{"formula": "LaInTe2", "space_group": "Amm2", "property": "effective masses", "method": {"name": "r²SCAN+rVV10 without spin–orbit coupling or phonons, as the bare bands' conductivity masses, averaged over each edge's carriers at 300 K", "program": "The DFT code and BoltzTraP2 26.3.1", "known_error": "In our tests against HSE06 with spin–orbit coupling, r²SCAN's mean masses were 8% off for the electrons of 12 semiconductors and 13% off for the holes of nine, which were mostly too light."}, "notes": ["A carrier's mass is the harmonic mean over directions.", "The distance to the next band is the least at one k-point, among the states within 0.1 eV of the edge.", "Coordinates of k are in the reciprocal axes of the conventional cell."], "caution": "Some of these results are doubtful; see the notes after them.", "values": {"electron_mass_mₑ": 0.16, "electron_masses_by_direction_mₑ": {"along a": 0.068, "along b": 0.29, "along c": 2.6}, "electron_density_of_states_mass_mₑ": 0.68, "effective_density_of_conduction_states_at_300_K_per_cm3": 1.4e+19, "conduction_bottom_at": "zone-boundary point k = (0, 0.5, 0.5)", "distance_to_the_next_conduction_band_eV": 0.59, "hole_mass_mₑ": 0.31, "hole_masses_by_direction_mₑ": {"along a": 0.19, "along b": 0.23, "along c": 3.9}, "hole_density_of_states_mass_mₑ": 0.69, "effective_density_of_valence_states_at_300_K_per_cm3": 1.4e+19, "valence_top_at": "near k = (0.5, 0, 0.8)", "distance_to_the_next_valence_band_eV": 1.39}, "structure": {"cell": {"a": 4.653, "b": 4.427, "c": 12.048}, "sites": [["La", "2a", 0, 0, 0], ["In", "2b", 0.5, 0, 0.1981], ["Te", "2a", 0, 0, 0.7104], ["Te", "2b", 0.5, 0, 0.4344]], "relaxed_in": "r²SCAN+rVV10", "starting_structure": "a calculated one from the Alexandria database"}, "ground_state": {"method": "r²SCAN+rVV10", "program": "dft", "energy_above_hull_meV_per_atom": 0, "magnetic_order": "none"}, "notes_on_the_results": {"notes": ["HSE06 puts the valence top at zone-boundary point k = (0.5, 0, 1), so the holes' masses may differ from these.", "The remaining notes are on the crystal's structure and ground state.", "In r²SCAN+rVV10, a gap as narrow as this crystal's is often half the real one, or less."]}, "run_times": {"this_property": ["r²SCAN+rVV10 single point with band energies, 5 runs (4 atoms, 200 k-points): from 7 s (bands at 1 k-point) to 20 s (bands at 288 k-points) on 4 vCPUs (AMD EPYC), summing to 74 s.", "r²SCAN+rVV10 single point with band energies, 2 runs (4 atoms, 200 k-points, bands at 320 k-points): 8 to 11 s each on 16 vCPUs (AMD EPYC).", "BoltzTraP2, band interpolation and Boltzmann transport (4 atoms, 2 bands, 754 irreducible k-points): 29 s on 4 vCPUs (Intel Xeon).", "Together these used 12 vCPU-minutes."]}}